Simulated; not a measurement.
{"formula": "C14H28MnN6O4S2", "space_group": "P-1", "property": "magnetic ground state among collinear orders", "method": {"name": "r²SCAN+rVV10", "program": "dft", "known_error": "On insulators without a U in our tests, it told rightly whether a magnet has a net moment or is an antiferromagnet in 124 of 135, missed measured ordered moments by 0.4 μB on average, and gave an order to 9 of 22 that really have none. Its competing phases and elements may have used any of our builds. Put on one zero, their energies agreed within 0.13 meV per atom in nine of ten, but about one magnetic run in fifty ended in another state."}, "notes": ["The moments are spins alone, and a site's is that within a sphere whose radius is about 0.4 of its atom's shortest bond.", "Without a U, the gap in r²SCAN+rVV10 of a compound with moments on an open d shell can be several times too narrow."], "caution": "Some of these results are doubtful; see the notes after them.", "structure": {"cell": {"a": 6.981, "b": 9.315, "c": 9.637, "alpha": 80.36, "beta": 66.6, "gamma": 63.79}, "sites": [["N", "2i", 0.2314, 0.8562, 0.379], ["N", "2i", 0.2532, 0.3719, 0.8924], ["N", "2i", 0.2953, 0.8478, 0.8227], ["H", "2i", 0.0425, 0.4447, 0.7657], ["H", "2i", 0.0638, 0.7145, 0.5134], ["H", "2i", 0.0476, 0.7987, 0.2946], ["H", "2i", 0.1161, 0.5936, 0.7981], ["H", "2i", 0.3212, 0.438, 0.6648], ["H", "2i", 0.3377, 0.6652, 0.5195], ["H", "2i", 0.2783, 0.1816, 0.0358], ["H", "2i", 0.1, 0.8381, 0.6146], ["H", "2i", 0.2878, 0.0222, 0.4616], ["H", "2i", 0.2753, 0.5383, -0.0008], ["H", "2i", 0.5289, 0.4289, 0.8492], ["H", "2i", 0.5376, 0.8507, 0.3734], ["H", "2i", 0.4008, 1.0015, 0.2615], ["H", "2i", 0.5539, 0.6669, -0.0249], ["Mn", "1a", 0, 0, 0], ["C", "2i", 0.1542, 0.8649, 0.2705], ["C", "2i", 0.178, 0.4672, 0.7734], ["C", "2i", 0.1796, 0.7629, 0.5141], ["C", "2i", 0.2077, 0.2454, 0.9485], ["C", "2i", 0.373, 0.9375, 0.3676], ["C", "2i", 0.3835, 0.4203, 0.9454], ["C", "2i", 0.4649, 0.7556, 0.7365], ["O", "2i", 0.0944, 0.2003, 0.9077], ["O", "2i", 0.1956, 0.9403, 0.1508], ["S", "2i", 0.3012, 0.3729, 0.3805]], "relaxed_in": "r²SCAN+rVV10", "starting_structure": "a measured one from the Crystallography Open Database"}, "values": {"magnetic_order": "ferromagnetic", "kind_of_order_is_decided_in_this_method": false, "net_moment_μB_per_formula_unit": 5.0, "magnetisation_T": 0.11, "site_moments_μB": {"Mn": 4.2}, "list_of_orders": [{"order": "spins opposed in none of the Mn–Mn pairs at 6.98 Å, all at 8.84 Å and all at 9.39 Å", "energy_meV_per_magnetic_atom": -0.1}, {"order": "spins opposed in all of the Mn–Mn pairs at 6.98 Å, none at 8.84 Å and none at 9.39 Å", "energy_meV_per_magnetic_atom": -0.1}, {"order": "spins opposed in none of the Mn–Mn pairs at 6.98 Å, all at 8.84 Å and none at 9.39 Å", "energy_meV_per_magnetic_atom": 0.0}, {"order": "spins opposed in all of the Mn–Mn pairs at 6.98 Å, none at 8.84 Å and all at 9.39 Å", "energy_meV_per_magnetic_atom": 0.0}, {"order": "parallel spins", "energy_meV_per_magnetic_atom": 0}]}, "ground_state": {"method": "r²SCAN+rVV10", "program": "dft", "energy_above_hull_meV_per_atom": 161}, "notes_on_the_results": {"notes": ["By their coarse meshes of k-points, the list's energies can be several meV off.", "The lowest orders that were compared lie within 1 meV per magnetic atom of each other, so in this method the crystal would order only below about 10 K, if at all, unless other pairs of spins couple more strongly.", "Its volume ends 11% smaller than in the measured structure from which it began. The calculation leaves out thermal and zero-point expansion.", "The magnetic order is undecided, since the lowest states are too close to rank with confidence. One of them has opposed spins and no net moment, and the values are for another.", "No state is clearly lower than this one, of those found from 12 collinear starts. The list's distances and energies, per Mn, are from rougher runs with fewer k-points, on the structure relaxed from parallel spins. With the full k-points, and relaxed only where that promised a gain, the best other state lies 0.1 meV per Mn lower. That is so slight that parallel spins are shown by convention. The gap depends on the order: in r²SCAN+rVV10 and on the same k-points, another state, with opposed spins and no net moment, has a gap that is 0.06 eV wider. The list leaves out further states, from 0.0 up.", "Holding a net 1 μB per Mn in place of 5 costs 2.0 eV with no atom moved, so that wasn't relaxed. Holding a net 3 μB per Mn in place of 5 costs 1.7 eV with no atom moved, so that wasn't relaxed."]}}